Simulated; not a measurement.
{"formula": "Cu2NpIrO8", "space_group": "Cmmm", "property": "magnetic ground state among collinear orders", "method": {"name": "r²SCAN+U (U = 3 eV on Cu)", "program": "dft", "known_error": "It can choose the wrong order, or give one to a crystal that really has none, and on three antiferromagnets of divalent Cu in our tests, r²SCAN with a U made the strongest coupling 1.3 to 1.9 times the measured one."}, "notes": ["The moments are spins alone, and a site's is that within a sphere whose radius is about 0.4 of its atom's shortest bond. That holds only a third to three quarters of a 4d or 5d ion's spin.", "A label such as O1 counts that element's sites, in the structure's order.", "The values with spin–orbit coupling rest on a further run, with no atom moved and the spins started along c. All the others leave it out. A small change in an actinide's spin doesn't show that the coupling matters little.", "A partly filled 5f shell has several states in r²SCAN, and a calculation can end in one that is up to 0.1 eV per atom above the lowest, with another gap and another ranking of the magnetic orders.", "The moments on neptunium are the spins alone, without the orbital moment, which opposes the spin and is usually as large or larger. The real moments on neptunium, and their order, may be quite different, or they may vanish.", "r²SCAN puts the filled 5f levels of neptunium too high and the empty ones too low, so the real gap may be much wider than r²SCAN's, as it was by 1.5 to 2 eV in our tests of three dioxides.", "The ground state's two gaps alone don't show whether spin–orbit coupling has inverted the bands.", "The magnetic orders were compared without spin–orbit coupling, which is strong on Ir, and can change which is lowest.", "Where Cu is beyond divalent, the gap and the moments can be false: r²SCAN with a U gave both to LaCuO₃, whose films are paramagnetic metals (Wang et al., arXiv:2504.07369, 2025)."], "caution": "Some of these results are doubtful; see the notes after them.", "values": {"magnetic_order": "antiferromagnetic", "kind_of_order_is_decided_in_this_method": true, "net_moment_μB_per_formula_unit": 0.0, "site_moments_μB": {"Cu": [0.68, -0.68], "Np": [1.0, -1.0], "Ir": [0.87, -0.87], "O1": [0.1, -0.1], "O2": [0.11, -0.11], "O3": [0.11, -0.11]}, "with_spin_orbit": {"sizes_of_spin_moments_μB": {"Cu": 0.68, "Np": 0.93, "Ir": 0.81}}, "without_it_on_the_same_k_points": {"sizes_of_spin_moments_μB": {"Cu": 0.68, "Np": 1.0, "Ir": 0.87}}, "list_of_orders": [{"order": "the ground state's order (spins opposed in none of the Cu–Cu pairs at 2.99 Å, none of the Ir–Np pairs at 3.06 Å, all of the Cu–Ir pairs at 3.52 Å and none at 3.90 Å)", "energy_meV_per_magnetic_atom": -31}, {"order": "spins opposed in none of the Cu–Cu pairs at 2.99 Å, half of the Ir–Np pairs at 3.06 Å, all of the Cu–Ir pairs at 3.52 Å and none at 3.90 Å", "energy_meV_per_magnetic_atom": -17.7}, {"order": "spins opposed in none of the Cu–Cu pairs at 2.99 Å, all of the Ir–Np pairs at 3.06 Å, all of the Cu–Ir pairs at 3.52 Å and none at 3.90 Å", "energy_meV_per_magnetic_atom": -14.5}, {"order": "Cu opposed to Np and Ir (spins opposed in none of the Cu–Cu pairs at 2.99 Å, none of the Ir–Np pairs at 3.06 Å, all of the Cu–Ir pairs at 3.52 Å and all at 3.90 Å)", "energy_meV_per_magnetic_atom": -13.8}, {"order": "Cu and Np opposed to Ir (spins opposed in none of the Cu–Cu pairs at 2.99 Å, all of the Ir–Np pairs at 3.06 Å, all of the Cu–Ir pairs at 3.52 Å and all at 3.90 Å) (0.4 μB on Ir)", "energy_meV_per_magnetic_atom": 0}, {"order": "Cu opposed to Np (spins opposed in none of the Cu–Cu pairs at 2.99 Å, none of the Ir–Np pairs at 3.06 Å, all of the Cu–Ir pairs at 3.52 Å and all at 3.90 Å) (0.2 μB on Ir)", "energy_meV_per_magnetic_atom": 2.7}, {"order": "spins opposed in all of the Cu–Cu pairs at 2.99 Å, none of the Ir–Np pairs at 3.06 Å, half of the Cu–Ir pairs at 3.52 Å and half at 3.90 Å", "energy_meV_per_magnetic_atom": 7.2}]}, "structure": {"cell": {"a": 6.376, "b": 7.243, "c": 6.149}, "sites": [["Cu", "4k", 0, 0, 0.257], ["Np", "2b", 0.5, 0, 0], ["Ir", "2c", 0.5, 0, 0.5], ["O", "4g", 0.1896, 0, 0], ["O", "4h", 0.2008, 0, 0.5], ["O", "8n", 0, 0.3209, 0.2656]], "relaxed_in": "r²SCAN+U (U = 3 eV on Cu)", "starting_structure": "a calculated one from the Alexandria database"}, "ground_state": {"method": "r²SCAN+U", "program": "dft", "energy_above_hull_meV_per_atom": 52}, "notes_on_the_results": {"notes": ["By their coarse meshes of k-points, the list's energies can be several meV off.", "Started from a learned potential's guess instead, DFT relaxes the crystal into another form, with space group P-1 and 11.37 Å³ per atom, which is 9 meV per atom lower, and which the energy above the hull doesn't count. That form is antiferromagnetic, with moments of up to 0.94 μB within atomic spheres.", "Spins are parallel out to 3.16 Å, and opposed in all of the Cu–Ir pairs at 3.52 Å and in all of the Cu–Np pairs at 3.56 Å. The spins form alternating (100) layers, 3.2 Å apart.", "This is the lowest state found from 20 collinear starts. The list's distances and energies, per Cu or Np or Ir atom, are from rougher runs with fewer k-points, on the structure relaxed from parallel spins. With the two compared states relaxed and with the full k-points, this state lies 40 meV per Cu or Np or Ir atom below the state that parallel spins led to. Some spins of a parallel start turned over by themselves, so there is no relaxed parallel state to compare with. The list leaves out further states, from −0.3 up.", "The electrons with a U may settle in several states, and this is the lowest that a search found in this cell. A run that starts from free atoms' orbitals, with high parallel spins, ends instead in a metal. Before DFT's relaxation, which may have begun from a structure that a learned potential had relaxed, that lies 3 meV per atom above the lowest state that a search of the orbitals finds."]}}